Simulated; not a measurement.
{"formula": "Rb2ZrI4Br2", "space_group": "I4/mmm", "property": "band gap", "method": {"name": "HSE06, without phonons or spin–orbit coupling, but for the values that name the coupling", "program": "dft", "known_error": "In our tests on 150 semiconductors to which it gave 1 to 4 eV, HSE06 missed the measured gap by 0.3 eV on average, and was up to about 1 eV too narrow in ionic ones."}, "notes": ["The change that spin–orbit coupling makes to the gap is from HSE06 made self-consistent with it.", "In our tests on 16 gaps under 4 eV, HSE06 with the coupling was 0.2 eV narrower than measured on average, and it can be 1 eV narrower in an ionic crystal.", "Coordinates of k are in the reciprocal axes of the conventional cell."], "values": {"band_gap_eV": 2.65, "gap_type": "direct", "valence_top_at": "Γ", "conduction_bottom_at": "Γ", "least_direct_gap_eV": 2.65, "band_gap_with_spin_orbit_eV": 2.49, "least_direct_gap_with_spin_orbit_eV": 2.49}, "structure": {"cell": {"a": 8.174, "c": 10.544}, "sites": [["Rb", "4d", 0, 0.5, 0.25], ["Zr", "2a", 0, 0, 0], ["I", "8h", 0.249, 0.249, 0], ["Br", "4e", 0, 0, 0.246]], "relaxed_in": "r²SCAN+rVV10", "starting_structure": "a calculated one, made by putting other elements into a structure from the Materials Project or the Crystallography Open Database and relaxing it with the learned potential PET-OMat"}, "ground_state": {"method": "r²SCAN+rVV10", "program": "dft", "energy_above_hull_meV_per_atom": 8, "band_gap_eV": 2.04, "band_gap_with_spin_orbit_eV": 1.89, "magnetic_order": "none"}, "notes_on_the_results": {"notes": ["The conduction bands are as low at a point near k = (0, 0, 0.46), to within 0.01 eV.", "The remaining notes are on the crystal's structure and ground state.", "Another structure of this formula, one from Alexandria in space group C2/m, lies 6 meV per atom below the crystal."]}, "run_times": {"this_property": ["HSE06 single point with band energies, 2 runs (9 atoms): 11 s (16 k-points, bands at 2 k-points) and 15 s (3×3×3 k-mesh, bands at 6 k-points) on 16 vCPUs (AMD EPYC).", "HSE06+SOC single point with band energies (9 atoms, 16 k-points, bands at 2 k-points): 61 s on 16 vCPUs (AMD EPYC).", "Together these used 23 vCPU-minutes."]}}